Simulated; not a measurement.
{"formula": "CaNpZrO6", "space_group": "P-31c", "property": "Mössbauer parameters", "of": {"nucleus": "237Np"}, "method": {"name": "r²SCAN", "program": "dft", "known_error": "In our tests its isomer shifts missed 6 measured ones by 6 mm/s on average, of a range of 92."}, "notes": ["The parameters are for atoms at rest. They are calculated with harder PAW data than usual. Velocities are for the γ ray of 59.54 keV. They are calculated without the U, on the structure and in the magnetic order that r²SCAN+U gave. The coupling is eQVzz, for the ground level's tabulated quadrupole moment Q of +3886 mb (Stone, IAEA, INDC(NDS)-0833, 2021).", "The isomer shift is against NpAl₂, from the density at the nucleus by a straight line that is fitted to the measured shifts of 6 sites. So few sites, of which only one is in a metal, make the known error itself unsure. The one of Np(VI) was missed by 16 mm/s when it was left out of the fit. We haven't compared this nucleus's calculated couplings with measured ones.", "Spin–orbit coupling is left out, which can move the gradients at and beside Np. In our tests it moved some heavy elements' by next to nothing, and Bi's in Bi₂Se₃ by over half.", "The gradients are those of the magnetic state, whose order, uneven filling of the orbitals or slight distortion can give a site a gradient or an asymmetry that the structure's symmetry forbids.", "The line was fitted to shifts from −57 to +35 mm/s, so one outside that range may be further off.", "The remaining notes are on the crystal's structure and ground state.", "The ground state's moments on neptunium are the spins alone, without the orbital moments that spin–orbit coupling brings. The real moments on neptunium, and their order, may be quite different, or they may vanish.", "With spin–orbit coupling a gap in r²SCAN+U is usually too narrow, so it needn't be nearer the real one than the gap without.", "r²SCAN+U can choose the wrong magnetic order, or give one to a crystal that really has none."], "caution": "The crystal's structure or ground state is in some doubt; see the notes after the results.", "structure": {"cell": {"a": 5.597, "c": 9.615}, "sites": [["Ca", "2b", 0, 0, 0], ["Np", "2c", "1/3", "2/3", 0.25], ["Zr", "2d", "2/3", "1/3", 0.25], ["O", "12i", 0.0053, 0.3639, 0.1392]], "relaxed_in": "r²SCAN+U (U = 1 eV on Np)", "starting_structure": "a calculated one from the Alexandria database"}, "values": {"sites": {"Np": {"isomer_shift_mm_per_s": -60, "quadrupole_coupling_mm_per_s": null}}}, "ground_state": {"method": "r²SCAN+U", "program": "dft", "energy_above_hull_meV_per_atom": 88, "magnetic_order": "ferromagnetic", "kind_of_order_is_decided_in_this_method": false}, "notes_on_the_results": {"notes": ["At Np the calculation gives a quadrupole coupling eQVzz of +79.91 mm/s, from Vzz = +40.8 along c and η = 0, with Vzz in 10²¹ V/m².", "No quadrupole coupling is given as a value, since the f shell may be partly filled, and this calculation can't be relied on for which of its orbitals are filled.", "No hyperfine field is given, since at Np it usually comes mostly from the 5f electrons' orbital moment, which needs spin–orbit coupling.", "The remaining notes are on the crystal's structure and ground state.", "The magnetic order is undecided, since the lowest states are too close to rank with confidence.", "The gap depends on the order: in r²SCAN+U and on the same k-points, another state, with opposed spins and no net moment, has a gap that is 0.11 eV wider.", "The electrons with a U may settle in several states, and this is the lowest that a search found in this cell."]}, "run_times": {"this_property": ["r²SCAN single point (18 atoms, 48 k-points, spin-polarised): 32 s on 4 vCPUs (Intel Xeon).", "r²SCAN single point (18 atoms, 196 k-points, spin-polarised): 9 s on 16 vCPUs (AMD EPYC).", "r²SCAN single point with electric field gradients (18 atoms, 196 k-points, spin-polarised, 800 eV cutoff): 36 s on 16 vCPUs (Intel Xeon).", "Together these used 14 vCPU-minutes."]}}